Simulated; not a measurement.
{"formula": "Y3Pt2Ge3", "space_group": "Cmcm", "property": "plasma frequency and Fermi velocity", "method": {"name": "r²SCAN", "program": "The DFT code and BoltzTraP2 26.3.1", "known_error": "In our tests on 28 metals, its plasma frequencies missed the measured ones by 13% in the median and were mostly too high, most of all in the magnets Fe and FeSn, at 1.7 and 2.6 times the measured."}, "notes": ["BoltzTraP2 interpolated the bands from 836 irreducible k-points. The sums over the Fermi surface are at 300 K, without spin–orbit coupling. The plasma frequency is Drude's, unscreened. All electrons are taken to have one mean free path λ, which isn't calculated. Correlations that make electrons heavier are left out."], "values": {"plasma_frequency_eV": 2.85, "rms_fermi_velocity_1e5_m_per_s": 5.27, "resistivity_times_mean_free_path_1e-16_ohm_m2": 33.4, "lowest_plasma_frequency_eV": 2.14, "highest_plasma_frequency_eV": 3.46, "resistivity_times_mean_free_path_along_best_axis_1e-16_ohm_m2": 24.3, "resistivity_times_mean_free_path_along_worst_axis_1e-16_ohm_m2": 54.2}, "structure": {"cell": {"a": 4.332, "b": 10.455, "c": 14.415}, "sites": [["Y", "4c", 0, 0.1305, 0.25], ["Y", "8f", 0, 0.4056, 0.1089], ["Pt", "8f", 0, 0.3092, 0.6047], ["Ge", "4c", 0, 0.838, 0.25], ["Ge", "8f", 0, 0.1166, 0.0341]], "relaxed_in": "r²SCAN", "starting_structure": "a calculated one from the Alexandria database"}, "ground_state": {"method": "r²SCAN", "program": "dft", "energy_above_hull_meV_per_atom": 0, "magnetic_order": "none"}, "notes_on_the_results": {"notes": ["The plasma frequency is 3.46 eV along a, 2.79 along b and 2.14 along c, with a root mean square of 2.85. On their own k-mesh, these sums have 0.23 states per eV and atom at the Fermi level.", "The resistivity times λ is 24.3 × 10⁻¹⁶ Ω m² along a, 33.0 along b and 54.2 along c, with a harmonic mean of 33.4."]}, "run_times": {"this_property": ["r²SCAN single point with band energies, 7 runs (16 atoms, 180 k-points): from 16 s (bands at 60 k-points) to 63 s (bands at 836 k-points) on 16 vCPUs (AMD EPYC), summing to 4.3 min.", "BoltzTraP2, band interpolation and Boltzmann transport, 4 runs (16 atoms, 8 bands): from 3 s (60 irreducible k-points) to 6 s (836 irreducible k-points) on 4 vCPUs (Intel Xeon), summing to 16 s.", "Together these used 71 vCPU-minutes."]}}